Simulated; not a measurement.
{"formula": "NbFeSn", "space_group": "F-43m", "property": "magnetic ground state among collinear orders", "method": {"name": "r²SCAN", "program": "dft", "known_error": "On metals of V to Ni other than oxides and halides in our tests, it told rightly whether a magnet has a net moment or is an antiferromagnet in 82 of 96, made strong magnets' net moments 14% too large on average, and gave moments to 13 of 22 that have no magnetic order. Its competing phases and elements may have used any of our builds. Put on one zero, their energies agreed within 0.13 meV per atom in nine of ten, but about one magnetic run in fifty ended in another state."}, "notes": ["The moments are spins alone, and a site's is that within a sphere whose radius is about 0.4 of its atom's shortest bond.", "The values with spin–orbit coupling rest on a further run, with no atom moved and the spins started along c. All the others leave it out.", "r²SCAN puts the magnetic metals Cr, Fe and Co too low in energy beside many of their compounds, so one that has been made can seem unstable, most of all where that element is among its competing phases.", "r²SCAN can give a metal moments that are too large, or that the real one lacks, and can choose the wrong order."], "caution": "Some of these results are doubtful; see the notes after them.", "values": {"magnetic_order": "ferrimagnetic", "kind_of_order_is_decided_in_this_method": true, "net_moment_μB_per_formula_unit": 1.0, "magnetisation_T": 0.21, "site_moments_μB": {"Nb": -0.55, "Fe": 1.79}, "spin_polarisation_at_fermi_level_percent": -100, "whole_band_gap_of_the_insulating_spin_eV": 0.73, "with_spin_orbit": {"sizes_of_spin_moments_μB": {"Nb": 0.55, "Fe": 1.79}, "net_spin_moment_μB_per_formula_unit": 1.0}, "without_it_on_the_same_k_points": {"sizes_of_spin_moments_μB": {"Nb": 0.55, "Fe": 1.79}, "net_spin_moment_μB_per_formula_unit": 1.0}, "list_of_orders": [{"order": "parallel spins on Fe with Nb opposed", "energy_meV_per_magnetic_atom": 0}, {"order": "spins opposed in 2/3 of the Fe–Fe pairs at 4.27 Å and none at 6.03 Å", "energy_meV_per_magnetic_atom": 17.9}, {"order": "spins opposed in 2/3 of the Fe–Fe pairs at 4.27 Å and 1/3 at 6.03 Å", "energy_meV_per_magnetic_atom": 28}, {"order": "spins opposed in half of the Fe–Fe pairs at 4.27 Å and all at 6.03 Å", "energy_meV_per_magnetic_atom": 79}]}, "structure": {"cell": {"a": 6.034}, "sites": [["Nb", "4a", 0, 0, 0], ["Fe", "4c", 0.25, 0.25, 0.25], ["Sn", "4b", 0.5, 0.5, 0.5]], "relaxed_in": "r²SCAN", "starting_structure": "a calculated one from the Open Quantum Materials Database"}, "ground_state": {"method": "r²SCAN", "program": "dft", "energy_above_hull_meV_per_atom": 86}, "notes_on_the_results": {"notes": ["By their coarse meshes of k-points, the list's energies can be several meV off.", "The polarisation is averaged over about 0.1 eV, and is negative since it favours the minority spin.", "Learned potentials relaxed some other structures of this formula and put them higher, and DFT didn't calculate them, so one may still be lower.", "This is the lowest state found from nine collinear starts. The list's distances and energies, per Fe, are from rougher runs with fewer k-points, on the structure relaxed from parallel spins. With the two compared states relaxed and with the full k-points, the best other state whose large spins aren't parallel lies 13.0 meV per Fe higher. The list leaves out the state without moments, which lies at +421.", "It is a half-metal, with its gap in the majority spin."]}}